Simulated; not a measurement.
{"formula": "LiVO2(TeO3)", "space_group": "P2_12_12_1", "property": "point defect", "of": {"defect": "Li vacancy"}, "method": {"name": "HSE06 supercell at one k-point, with the atoms held where r²SCAN left them after a search in PBEsol, and corrected for its size", "program": "VASP 6.6.1, with our DFT code for the band gap and the permittivities, and pydefect 0.10.1 for the correction"}, "notes": ["Charges from +1 to −1 were calculated, in a supercell of 64 atoms whose images lie 9.8 Å apart. There, at one mean-value k-point, away from Γ, VASP relaxed seven defect structures with PBEsol, and then, with r²SCAN, the best at each charge that the defect held. A relaxation stops, often at its first step in the second functional, once it is predicted to gain under 4 meV more in the first or 8 meV in the second, and that gain is counted. One that runs out of steps may have up to 50 meV left. The size correction (after Kumagai and Oba) uses a static permittivity of 11 to 21 by axis.", "In such a compound of V, HSE06's gap may be too wide as well as too narrow, and the levels' depths err with it.", "The remaining notes are on the crystal's structure and ground state.", "In a chromate or an alkali metal's vanadate, the gap in r²SCAN can be too wide, as four were by 15 to 23% in our tests."], "caution": "Some of these results are doubtful; see the notes after them.", "values": {"host_band_gap_eV": 4.02, "stable_charges": null, "transition_levels": [{"charges": "+1/-1", "above_valence_band_eV": null, "below_conduction_band_eV": null}]}, "structure": {"cell": {"a": 5.132, "b": 8.331, "c": 9.577}, "sites": [["Li", "4a", 0.037, 0.1195, 0.0262], ["V", "4a", 0.0419, 0.4767, 0.1482], ["Te", "4a", 0.037, 0.1845, 0.6466], ["O", "4a", 0.1589, 0.508, 0.3094], ["O", "4a", 0.1647, 0.0238, 0.5312], ["O", "4a", 0.1843, 0.6758, 0.0811], ["O", "4a", 0.2156, 0.1006, 0.8077], ["O", "4a", 0.2124, 0.3244, 0.0897]], "relaxed_in": "r²SCAN", "starting_structure": "a calculated one from the Materials Project"}, "ground_state": {"method": "r²SCAN", "program": "our DFT code", "energy_above_hull_meV_per_atom": 0, "magnetic_order": "none"}, "notes_on_the_results": {"notes": ["VASP then ran HSE06 on two of the defect's structures and on the perfect cell, with the atoms held. Those are the states that were stable in r²SCAN or might become so, and the hybrid hasn't tested any other charge. The valence-band top is the perfect cell's highest level, moved by r²SCAN's step from its k-point to the true top, and the gap of 4.0 eV is HSE06's by our DFT code. These values leave out spin–orbit coupling, which hardly changes the ground state's gap.", "The study in r²SCAN has these doubts. At a charge of +1, but for the move of the valence-band top to HSE06's, holes are bound hardly more deeply than in the perfect crystal, if at all, and may lie on the host. So that charge isn't counted. Whether a charge more positive than 0 is stable isn't known, since that turns on an energy that this method can't give. The hybrid ran only on its structures, so a level beside a charge of +1 isn't settled here either.", "As the Fermi level rises through the gap, the defect's charge seems to go from +1 to −1. (+1/−1) isn't settled: at a charge of 0, the search for a trapped hole found only one that has at most a quarter of its orbital on any one atom, and whose depth this method can't give. Such a carrier can still be a small polaron that one atom shares with its neighbours. By r²SCAN or r²SCAN+rVV10, with the self-interaction taken out, most that we examined had over two thirds of their orbital on seven atoms. Whatever that state's energy, the charges +1 and −1 cross 1.32 eV above the valence-band top and 2.70 eV below the conduction-band bottom, so the acceptor level is at least that deep. The charge of +1 may not be stable at all, since the state at a charge of 0 may lie lower.", "Counting from the valence-band top, the study from r²SCAN's energies, in the same gap, has (+1/−1) unsettled at 1.26 eV. Not all of that study's levels are settled.", "At a charge of −1, its 5 nearest O (at first 1.94 to 2.29 Å away) move about 0.1 Å outwards. At a charge of +1, its 5 nearest O (at first 1.94 to 2.29 Å away) move by up to 0.5 Å outwards.", "At a charge of +1, HSE06 leaves a force of 0.9 eV/Å, net of any in the perfect cell, on an atom, so that state might gain up to some tenths of an eV by relaxing.", "The remaining notes are on the crystal's structure and ground state.", "Learned potentials relaxed some other structures of this formula and put them higher, and DFT didn't calculate them, so one may still be lower."], "on_the_method": {"known_error": "This sort of defect wasn't checked systematically, but donors' levels deeper than 0.1 eV were 0.3 eV from measured ones on average, and anion vacancies' 0.5 eV."}}, "run_times": {"this_property": ["Our DFT code, r²SCAN single point (32 atoms, 24 k-points): 14 s on 4 vCPUs (Intel Xeon).", "Our DFT code, HSE06 single point (32 atoms, 45 k-points): 3.2 min on 16 vCPUs (Intel Xeon).", "Our DFT code, r²SCAN single point with band energies (32 atoms, 54 k-points, bands at 4 k-points): 7 s on 16 vCPUs (AMD EPYC).", "Our DFT code, r²SCAN DFPT Γ-point phonons, permittivity and Born charges with their ground state (32 atoms, 24 k-points, further k-points of its own for the field's response): 2.3 min on 16 vCPUs (Intel Xeon).", "pydefect, finite-size charge corrections, 18 runs: 2 to 5 s each on 4 vCPUs, summing to 48 s.", "Its runs, timed or not, include those on the perfect crystal, and the semilocal search for the defect's structures."]}}